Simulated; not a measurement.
{"formula": "Y5Ir4Zn", "space_group": "P4/mmm", "property": "Bader charges", "method": {"name": "r²SCAN, with Bader's analysis of the density", "program": "our DFT code", "known_error": "In our tests on over 100 crystals, our DFT code's and VASP's mean charges of an element differed by 0.01 e in the median, and by about 0.3 e at most, in perchlorates, where our DFT code's match a calculation with all the electrons."}, "notes": ["Sites are numbered by element in the order of the structure's list, and are given only where an element's atoms differ by 0.05 e or more.", "A Bader charge is not an oxidation state: in a salt it's usually smaller, and in an alloy it also counts how the atoms share the space.", "Our own script averages the atoms' charges, and gives any maximum of the density on a bond between two like atoms of a non-metal or metalloid to those atoms.", "Electrons between the atoms, as in an electride, count as an atom's unless the density has a maximum there.", "The values leave out spin–orbit coupling."], "caution": "The crystal's structure or ground state is in some doubt; see the notes after the results.", "structure": {"cell": {"a": 3.437, "c": 17.317}, "sites": [["Y", "1a", 0, 0, 0], ["Y", "2g", 0, 0, 0.1959], ["Y", "2g", 0, 0, 0.3913], ["Ir", "2h", 0.5, 0.5, 0.0987], ["Ir", "2h", 0.5, 0.5, 0.2968], ["Zn", "1d", 0.5, 0.5, 0.5]], "relaxed_in": "r²SCAN", "starting_structure": "a calculated one from the Alexandria database"}, "values": {"mean_charges_e": {"Y": 1.66, "Ir": -1.8, "Zn": -1.11}, "charges_of_unlike_sites_e": {"Y1": 1.7, "Y2": 1.7, "Y3": 1.61, "Ir1": -1.74, "Ir2": -1.86}, "mean_basin_volumes_Å3": {"Y": 14.3, "Ir": 27.0, "Zn": 24.8}}, "ground_state": {"method": "r²SCAN", "program": "our DFT code", "energy_above_hull_meV_per_atom": 54, "magnetic_order": "antiferromagnetic", "kind_of_order_is_decided_in_this_method": false}, "notes_on_the_results": {"notes": ["The remaining notes are on the crystal's structure and ground state.", "The magnetic order is undecided, since the lowest states are too close to rank with confidence. DFT often gives a metal weak moments that the real one lacks, so this one's may not be real."]}, "run_times": {"this_property": ["Our DFT code, r²SCAN single point with Bader charges (10 atoms, 400 k-points, spin-polarised): 2.9 min on 4 vCPUs (AMD EPYC)."]}}